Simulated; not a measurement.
{"formula": "MgGeN2", "space_group": "I-42d", "property": "Seebeck coefficient against doping and temperature", "of": {"carriers": "holes"}, "method": {"name": "Boltzmann equation at a constant relaxation time, on HSE06's bands with spin–orbit coupling, as our own script fitted them to its levels and r²SCAN's", "program": "The DFT code and BoltzTraP2 26.3.1", "known_error": "In our only tests with gaps over 1 eV in r²SCAN, on three oxides and TiCoSb, whose gaps reach 2.2 eV, it fell short of all 14 measured coefficients, typically by a third."}, "notes": ["BoltzTraP2 interpolated the bands from 183 k-points that symmetry leaves distinct, and misses further points near the edges by about 1 meV.", "Each mass is that of one parabolic band with as many holes and the same conductivity or Seebeck coefficient.", "The values without an axis are for grains of all orientations side by side.", "While one sign of carrier conducts, the coefficient depends on how the relaxation time changes with energy, and not on its length. The second set of values has scattering in proportion to the density of states, which in doped crystals missed measurements by more, nearly always falling short, and sometimes had the wrong sign.", "Doping only moves the Fermi level in the static crystal's bands, which is crude at 10²¹ per cm³. Phonon drag and polarons are left out, and whether the crystal can be so doped or so heated isn't calculated.", "The remaining notes are on the crystal's structure and ground state.", "The gap in r²SCAN is typically 20 to 30% too narrow, by our tests."], "caution": "Some of these results are doubtful; see the notes after them.", "structure": {"cell": {"a": 4.681, "c": 8.559}, "sites": [["Mg", "4a", 0, 0, 0], ["Ge", "4b", 0, 0, 0.5], ["N", "8d", 0.2889, 0.25, 0.125]], "relaxed_in": "r²SCAN", "starting_structure": "a calculated one from the Alexandria database"}, "values": {"net_doping_per_cm3": [1e+18, 1e+19, 1e+20, 1e+21], "seebeck_coefficient_microvolt_per_K": {"300 K": [557, 367, 217, 111], "600 K": [743, 545, 354, 188], "900 K": [817, 619, 422, 236]}, "seebeck_coefficient_with_scattering_by_density_of_states_microvolt_per_K": {"300 K": [412, 221, 72, 33], "600 K": [575, 378, 194, 70], "900 K": [675, 477, 284, 119]}, "seebeck_coefficient_by_axis_microvolt_per_K": {"a": {"300 K": [588, 396, 233, 110], "600 K": [751, 553, 360, 188], "900 K": [820, 622, 424, 236]}, "c": {"300 K": [521, 331, 192, 113], "600 K": [729, 532, 344, 187], "900 K": [813, 615, 419, 235]}}, "conductivity_over_relaxation_time_1e18_per_ohm_m_s": {"300 K": [0.027, 0.26, 2.4, 21], "600 K": [0.02, 0.2, 2.0, 17], "900 K": [0.015, 0.15, 1.5, 14]}, "conductivity_over_relaxation_time_by_axis_1e18_per_ohm_m_s": {"a": {"300 K": [0.022, 0.22, 2.2, 20], "600 K": [0.019, 0.19, 1.9, 17], "900 K": [0.015, 0.15, 1.5, 14]}, "c": {"300 K": [0.037, 0.36, 2.8, 21], "600 K": [0.022, 0.22, 2.1, 18], "900 K": [0.017, 0.16, 1.6, 15]}}, "fermi_level_below_the_valence_band_top_eV": {"300 K": [-0.09, -0.03, 0.05, 0.15], "600 K": [-0.27, -0.15, -0.03, 0.11], "900 K": [-0.5, -0.32, -0.14, 0.05]}, "conductivity_mass_in_electron_masses": {"300 K": [1.0, 1.1, 1.2, 1.4], "600 K": [1.4, 1.4, 1.4, 1.6], "900 K": [1.8, 1.8, 1.8, 2.0]}, "seebeck_mass_in_electron_masses": {"300 K": [1.6, 1.7, 2.4, 4.1], "600 K": [3.5, 3.5, 3.6, 4.3], "900 K": [4.1, 4.1, 4.1, 4.3]}, "highest_power_factor_over_relaxation_time_1e10_W_per_m_K2_s": {"300 K": 26, "600 K": 62, "900 K": 79}, "doping_at_that_power_factor_per_cm3": {"300 K": 1e+21, "600 K": 1e+21, "900 K": 1e+21}, "seebeck_coefficient_at_that_power_factor_microvolt_per_K": {"300 K": 111, "600 K": 188, "900 K": 236}, "gap_of_these_bands_eV": 3.96}, "ground_state": {"method": "r²SCAN", "program": "dft", "energy_above_hull_meV_per_atom": 27, "magnetic_order": "none"}, "notes_on_the_results": {"notes": ["The bands are r²SCAN's, corrected by a fit to HSE06's own levels at 48 k-points. Near the edges the fit misses a point that is left out of it by about 1 meV, on average.", "The bands have a gap of 3.96 eV, against a gap of 3.19 eV in r²SCAN with spin–orbit coupling.", "Within 0.3 eV of their top, the valence bands have maxima at Γ (one valley) and at Γ (one valley, shared by 2 bands, 0.17 eV lower).", "The highest power factor is sought among the dopings of 10¹⁷ to 10²¹ per cm³ that give the coefficient the carriers' own sign, and leave the Fermi level within 0.5 eV of the gap. At 300, 600 and 900 K it is still rising at one of those limits.", "The remaining notes are on the crystal's structure and ground state.", "The crystal lies 27 meV per atom above another structure of this formula, one from the Materials Project in space group Pna2_1."]}, "run_times": {"this_property": ["r²SCAN+SOC single point with band energies, 3 runs (8 atoms, 5×5×5 k-mesh): from 10 s (bands at 50 k-points) to 12 s (bands at 104 k-points) on 16 vCPUs (AMD EPYC), summing to 32 s.", "r²SCAN+SOC single point with band energies, 2 runs (8 atoms, 5×5×5 k-mesh): 12 s (bands at 4 k-points) and 14 s (bands at 12 k-points) on 4 vCPUs (AMD EPYC).", "Gaussian-process model of a hybrid's correction to the bands, 3 runs: 1 to 2 s each on 4 vCPUs (AMD EPYC), summing to 5 s.", "HSE06+SOC single point with band energies, 2 runs (8 atoms, 75 k-points, light settings): 58 s (bands at 20 k-points) and 65 s (bands at 16 k-points) on 16 vCPUs (AMD EPYC).", "BoltzTraP2, band interpolation and Boltzmann transport (8 atoms, 12 bands, 183 irreducible k-points): 12 s on 4 vCPUs (AMD EPYC).", "BoltzTraP2, band interpolation and search for valleys (8 atoms, 12 bands, 183 irreducible k-points): 5 s on 4 vCPUs (AMD EPYC).", "Together these used 45 vCPU-minutes."]}}